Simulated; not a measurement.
{"formula": "BaCuBiSb", "space_group": "P4/nmm", "property": "Mössbauer parameters", "of": {"nucleus": "121Sb"}, "method": {"name": "r²SCAN+rVV10", "program": "dft", "known_error": "In our tests its isomer shifts missed 16 measured ones by 0.5 mm/s on average, and its quadrupole couplings missed 83 measured ones of various elements, three of them Sb's, by 10% in the median."}, "notes": ["The parameters are for atoms at rest. Velocities are for the γ ray of 37.13 keV. The coupling is eQVzz, for the ground level's tabulated quadrupole moment Q of −543 mb (Stone, IAEA, INDC(NDS)-0833, 2021).", "The isomer shift is against InSb, from the density at the nucleus by a straight line that is fitted to the measured shifts of 16 sites. In our tests that line put InSb itself at +0.47 mm/s, and not at zero. How well it ranks similar crystals hasn't been tested.", "Spin–orbit coupling is left out, which can move the gradients at and beside Bi and Sb. In our tests it moved some heavy elements' by next to nothing, and Bi's in Bi₂Se₃ by over half."], "values": {"sites": {"Sb": {"isomer_shift_mm_per_s": 0.92, "quadrupole_coupling_mm_per_s": -2.49, "Vzz_1e21_V_per_m2": 5.68, "asymmetry": 0, "Vzz_axis": "along c"}}}, "structure": {"origin_choice": 2, "cell": {"a": 4.555, "c": 11.393}, "sites": [["Ba", "2c", 0.25, 0.25, 0.2387], ["Cu", "2a", 0.75, 0.25, 0], ["Bi", "2b", 0.75, 0.25, 0.5], ["Sb", "2c", 0.25, 0.25, 0.8847]], "relaxed_in": "r²SCAN+rVV10", "starting_structure": "a calculated one from the Alexandria database"}, "ground_state": {"method": "r²SCAN+rVV10", "program": "dft", "energy_above_hull_meV_per_atom": 39, "magnetic_order": "none"}, "notes_on_the_results": {"notes": ["By Löwdin's projections, Sb's valence shell holds 1.59 s and 3.91 p electrons, of which the p orbital along the axis of Vzz holds 1.27 electrons, and the two across it 1.32 each on average. These counts move charge from anions to cations, so they compare only between sites with like neighbours, and to about 0.03 electron. In our tests an imbalance of under 0.2 electron followed the gradient poorly. In a few test crystals an s electron was worth about −19 mm/s of shift, and a p electron +1."]}, "run_times": {"this_property": ["r²SCAN+rVV10 single point with electric field gradients, 2 runs (8 atoms): 14 s (784 k-points) and 19 s (1,620 k-points) on 16 vCPUs (AMD EPYC).", "r²SCAN+rVV10 single point (8 atoms, 384 k-points): 28 s on 4 vCPUs (AMD EPYC).", "Together these used 11 vCPU-minutes."]}}